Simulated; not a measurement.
{"formula": "CaAl2O4", "space_group": "P2_1/m", "property": "core-level binding energy in X-ray photoemission", "of": {"line": "Ca 2p3/2"}, "method": {"name": "HSE06 without the valence electrons' spin–orbit coupling, with a core electron taken out of one atom in a supercell of 112 atoms, and the valence electrons relaxed (ΔSCF)", "program": "dft", "known_error": "In our tests without moments, this calculation in HSE06 missed 25 measured lines of B to Ti by 0.45 eV on average, mostly on the low side."}, "notes": ["The hole leaves the supercell charged. The DFT code adds 0.64 eV for its periodic images, with the electrons' permittivity of 3.1 that it gives in r²SCAN.", "Counted from the valence band's top, an energy tells as much of that top as of the atom's charge, and a spectrum that is counted from the Fermi level would lie higher.", "The energies are the calculation's own, with no measured line to set their scale. In the supercell, the DFT code's search for a lower state of the electrons was off. Satellites, vibrations and surfaces are left out.", "The remaining notes are on the crystal's structure and ground state.", "The gap in r²SCAN is typically 20 to 30% too narrow, by our tests."], "structure": {"cell": {"a": 5.559, "b": 3.761, "c": 7.052, "beta": 101.4}, "sites": [["Ca", "2e", 0.2313, 0.25, 0.4282], ["Al", "2e", 0.3464, 0.25, 0.8712], ["Al", "2e", 0.8442, 0.25, 0.8877], ["O", "2e", 0.0424, 0.25, 0.6969], ["O", "2e", 0.1433, 0.25, 0.0746], ["O", "2e", 0.5568, 0.25, 0.6934], ["O", "2e", 0.6421, 0.25, 0.0715]], "relaxed_in": "r²SCAN", "starting_structure": "a calculated one from the Materials Project"}, "values": {"binding_energy_from_the_valence_band_top_eV": 342.92, "counted_from": "the valence band's top"}, "ground_state": {"method": "r²SCAN", "program": "dft", "energy_above_hull_meV_per_atom": 0, "magnetic_order": "none"}, "notes_on_the_results": {"notes": ["The same calculation in plain r²SCAN gives 346.14 eV. Part of that difference is the core's own, and alike in all of the element's crystals."]}, "run_times": {"this_property": ["HSE06 single point (14 atoms, 32 k-points): 32 s on 16 vCPUs (Intel Xeon).", "r²SCAN DFPT permittivity and Born charges with their ground state (14 atoms, 60 k-points): 47 s on 16 vCPUs (AMD EPYC).", "pydefect, image-charge correction: 2 s on 4 vCPUs (AMD EPYC).", "HSE06 ΔSCF core-level binding energy from a ground state and a spin-polarised core-hole run (112 atoms, 4 k-points): 11 min on 32 vCPUs (AMD EPYC).", "r²SCAN single point (14 atoms, 32 k-points): 2 s on 4 vCPUs (AMD EPYC).", "r²SCAN ΔSCF core-level binding energy from a ground state and a spin-polarised core-hole run (112 atoms, 4 k-points): 51 s on 16 vCPUs (AMD EPYC).", "Together these used 6.5 vCPU-hours."]}}